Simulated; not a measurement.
{"formula": "Ce6PaO12", "space_group": "R-3", "property": "orbital make-up of the electronic states", "method": {"name": "r²SCAN+U (U = 1 eV on Ce), with Löwdin's projections of the states", "program": "dft", "known_error": "We haven't tested it with a U on an f shell, and without a U another choice of orbitals often changes a share by 10 to 60% of itself, and typically moves a centre by 0.1 eV, or by 0.3 for an early metal's d and 0.7 for a metal's p."}, "notes": ["The DFT code projects the states on free atoms' orbitals, made orthogonal by Löwdin's method, and our own script averages over energy, so counts and shares are approximate.", "A shell's centre is the mean energy of the middle 80% of its filled states, over all its element's atoms, and its marks are the means around their 10% and 90% points. Its count includes its share of the bonds, so a formally empty shell has one too.", "What a shell has below the lowest energy that is counted, as in the 2s bands of N, O and F, is left out, so its count can be short.", "Energies are from the Fermi level, and states are counted down to −12 eV. A shell may have gaps between its marks, so its centre is a mean and needn't be a level. Weight in a distant band can pull a mark far out, and the centre too.", "The U lowers the filled states of the shell that it acts on and raises the empty ones, so these figures depend on its size.", "In reality the 5f states of Pa are much changed by spin–orbit coupling and by correlation, which are left out, so their figures are only a rough guide.", "Densities of states are of both spins, and are converged to about 5%, except beside narrow peaks and in dips. Those at the Fermi level are averaged over about 0.1 eV, so beside a steep edge they take in its tail.", "Most metals' empty p shells aren't projected on, so their neighbours' counts and shares take in part of that weight.", "The d shells of Ce and Pa are wide enough to take in part of the neighbours' states, so their weight in the filled states and at the Fermi level can be too high.", "These states are calculated without spin–orbit coupling, which would split Ce 4f.", "The remaining notes are on the crystal's structure and ground state.", "Few compounds of Pa have been made, so a missing competing phase is likelier than usual.", "r²SCAN+U can choose the wrong magnetic order, or give one to a crystal that really has none."], "caution": "The crystal's structure or ground state is in some doubt; see the notes after the results.", "structure": {"cell": {"a": 10.377, "c": 9.755}, "sites": [["Ce", "18f", 0.0438, 0.2532, 0.6497], ["Pa", "3a", 0, 0, 0], ["O", "18f", 0.034, 0.2219, 0.3991], ["O", "18f", 0.0378, 0.2004, 0.8916]], "relaxed_in": "r²SCAN+U (U = 1 eV on Ce)", "starting_structure": "a calculated one from the Alexandria database"}, "values": {"filled_shells": {"Ce 5d": {"electrons_per_atom": 1.2, "centre_eV": -4.6, "lower_mark_eV": -5.5, "upper_mark_eV": -3.5}, "Ce 4f": {"electrons_per_atom": 1.1, "centre_eV": -0.71, "lower_mark_eV": -3.8, "upper_mark_eV": 0.0}, "Pa 6d": {"electrons_per_atom": 1.6, "centre_eV": -5.31, "lower_mark_eV": -5.8, "upper_mark_eV": -4.1}, "Pa 5f": {"electrons_per_atom": 1.5, "centre_eV": -3.98, "lower_mark_eV": -4.9, "upper_mark_eV": -2.9}, "O 2p": {"electrons_per_atom": 4.7, "centre_eV": -4.09, "lower_mark_eV": -5.4, "upper_mark_eV": -3.0}}, "states_at_the_fermi_level_per_eV_per_atom": null, "mean_states_per_eV_per_atom_in_ranges_from_the_fermi_level": {"−1.5 to 0 eV": 0.18, "−0.3 to 0 eV": 0.88, "0 to 0.3 eV": 0.18, "0 to 1.5 eV": 0.12}, "shares_at_the_fermi_level_percent": {"Ce 4f": 98, "O 2p": 1, "Ce 5d": 1}, "states_at_the_fermi_level_per_eV_per_atom_of_its_element": null}, "ground_state": {"method": "r²SCAN+U", "program": "dft", "energy_above_hull_meV_per_atom": 0, "magnetic_order": "ferromagnetic", "kind_of_order_is_decided_in_this_method": false}, "notes_on_the_results": {"notes": ["No value is given for the states at the Fermi level, since the states vary too steeply with energy there for an average to describe them.", "Within 1.5 eV of the Fermi level the density of states, per eV and atom and averaged over about 0.1 eV, is highest (1.38) at −0.05 eV. It stays above half of that from −0.18 to +0.08 eV. Unaveraged, it is under 0.002, as in a gap or a very light band, from about −2.72 to −0.22 eV.", "The remaining notes are on the crystal's structure and ground state.", "One compound that might be among its lowest competing phases, Ce₁₆O₂₇ (from the Materials Project, space group P1, with 86 atoms in its primitive cell), went uncalculated, so the energy above the hull may be too low.", "The magnetic order is undecided, since the lowest states are too close to rank with confidence.", "The electrons with a U may settle in several states, and this is the lowest that a search found in this cell.", "The ground state's Fermi level lies less than 0.1 eV below a gap of about 1.1 eV, with 1 hole between them for every 19 atoms.", "The crystal comes out as a metal with its U, which suits insulators: a U favours moments, and an order of charges or orbitals that would open a gap can be missed."]}, "run_times": {"this_property": ["r²SCAN+U single point with density of states (19 atoms, 6×6×6 k-mesh, 10×10×10 k-mesh for the density of states, spin-polarised): 86 s on 16 vCPUs (AMD EPYC)."]}}